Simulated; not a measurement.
{"formula": "Y4CN", "space_group": "Imma", "property": "surface energy and work function", "of": {"face": "(1 0 1)", "termination": "half a plane of N, with 3 Y at 1.50 Å beneath it as cut"}, "method": {"name": "r²SCAN on a slab", "program": "dft", "known_error": "In our r²SCAN tests, work functions were 0.2 eV too low on average and up to 0.7 (37 faces of 16 crystals), and five elements' mean surface energies within 21% of measurement; compounds' are untested."}, "notes": ["The surface stress is rough: in our test on one face of a metal, it went from 0.8 to 1.9 N/m with the mesh and the thickness.", "The cut leaves half of one plane on each side, and a face that ends in a whole plane can have very different values.", "The cut breaks 13.4 Y–Y (3.58 to 3.59 Å) and 6.7 Y–N (2.46 Å) bonds per nm², for the two new faces together.", "The slab is bare and stoichiometric. A learned potential (PET-OMat) chose its cut and starting positions, from which r²SCAN relaxed it. A reconstruction may have been missed, and no other thickness was tried."], "structure": {"cell": {"a": 7.167, "b": 7.223, "c": 10.144}, "sites": [["Y", "8h", 0, 0.0175, 0.2427], ["Y", "8i", 0.2364, 0.25, 0.0074], ["C", "4a", 0, 0, 0], ["N", "4c", 0.25, 0.25, 0.25]], "relaxed_in": "r²SCAN", "starting_structure": "a calculated one from the Alexandria database", "slab": {"atoms": 48, "thickness_A": 11.7, "surface_cell": {"a": 7.18, "b": 12.49, "gamma": 90.4}}}, "values": {"surface_energy_J_per_m2": 1.23, "work_function_eV": 3.8, "tensile_surface_stress_averaged_over_directions_N_per_m": 0.1, "outer_atoms_move_out_from_slab_middle_A": {"N": -0.55}}, "ground_state": {"method": "r²SCAN", "program": "dft", "energy_above_hull_meV_per_atom": 40, "magnetic_order": "none"}, "notes_on_the_results": {"notes": ["Another cut of this face gives 1.24 J/m², as the mean of its two sides."]}, "run_times": {"this_property": ["The learned potential PET-OMat, first guess at the structure, which DFT may not use (12 atoms): 10 s on 4 vCPUs (Intel Xeon).", "The learned potential PET-OMat, screening and relaxations of candidate slabs, 3 runs (at most 112 atoms): from 29 s (1 face) to 2.5 min (12 faces) on 16 vCPUs, summing to 4.2 min.", "r²SCAN relaxation in a fixed cell, 5 runs (cell with vacuum): from 25 s (24 atoms, 36 k-points, 5 steps) to 4.4 min (48 atoms, 18 k-points, 6 steps) on 16 vCPUs, summing to 7.5 min.", "r²SCAN single point, 7 runs: from 16 s (12 atoms, 832 k-points) to 3.5 min (24 atoms, 480 k-points) on 16 vCPUs, summing to 9.8 min.", "r²SCAN single point, 3 runs: from 97 s (12 atoms, 768 k-points) to 8.1 min (24 atoms, 64 k-points, cell with vacuum) on 4 vCPUs, summing to 14 min.", "Together these used 6.7 vCPU-hours.", "These runs were for 5 cuts of its faces together."]}}